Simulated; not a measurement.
{"formula": "Mo2O4(P2O7)", "space_group": "Pnma", "property": "lattice thermal conductivity", "of": {"temperature_K": 300}, "method": {"name": "the phonons' Boltzmann equation by relaxation times, with three-phonon and isotope scattering, and wave-like tunnelling between branches, on forces from r²SCAN", "program": "The DFT code and phono3py 4.13, with our own scripts for the force constants", "known_error": "In our tests near 300 K, some in PBEsol, crystals that were too anharmonic for this method or had imaginary modes came out at 0.3 to 4 times the measured value."}, "notes": ["An element's sites are numbered in the order in which the structure lists them.", "Wavevectors q are in the reciprocal axes of the conventional cell.", "The remaining notes are on the crystal's structure and ground state.", "A real form can lie above another if it is made at high pressure or temperature. DFT can also misrank two forms, as r²SCAN puts rutile above anatase, and hcp Co above bcc.", "In a wide-gap oxide of Ti, V, Nb, Ta, Mo or W, the gap in r²SCAN is typically 0 to 15% below the measured edge of absorption, by our tests."], "caution": "Some of these results are doubtful; see the notes after them.", "values": {"conductivity_W_per_m_K": null}, "structure": {"cell": {"a": 12.681, "b": 6.315, "c": 10.621}, "sites": [["Mo", "4c", -0.0005, 0.25, 0.2231], ["Mo", "4c", 0.2498, 0.25, 0.4778], ["P", "4c", 0.0306, 0.25, 0.6883], ["P", "4c", 0.3436, 0.25, 0.9861], ["O", "4c", 0.046, 0.25, 0.0758], ["O", "4c", 0.107, 0.25, 0.5806], ["O", "4c", 0.112, 0.25, 0.3145], ["O", "4c", 0.3299, 0.25, 0.6019], ["O", "4c", 0.3363, 0.25, 0.3516], ["O", "4c", 0.4101, 0.25, 0.1006], ["O", "4c", 0.414, 0.25, 0.8633], ["O", "8d", 0.037, 0.0547, 0.7719], ["O", "8d", 0.2265, 0.5558, 0.4703]], "relaxed_in": "r²SCAN", "starting_structure": "a measured one from the Crystallography Open Database"}, "ground_state": {"method": "r²SCAN", "program": "dft", "energy_above_hull_meV_per_atom": 17, "magnetic_order": "none"}, "notes_on_the_results": {"notes": ["The conductivity isn't settled, since the fitted force constants give imaginary phonons, among them one of 11i cm⁻¹ at q = (1/3, 0, 0) (in the Brillouin zone of Pnma), with 75% of its kinetic energy on O (21% on O9 and 17% on O7) and 20% on Mo (11% on Mo1), so the crystal may be unstable at 0 K in this method, though the error from the fit or the k-points can be as large in a soft mode.", "With the imaginary modes simply left out, phono3py gives 0.92 W/(m K) at 300 K, as a mean over directions, with principal values from 0.50 to 1.7. That is by relaxation times and tunnelling, and without four-phonon scattering. It may be far off, and counts as no value. In our test in DFT, five real crystals with modes of up to 110i cm⁻¹ came out at 0.3 to 1.9 times their measured conductivities.", "Its harmonic spectrum, by frozen waves, leaves it unsettled whether any mode is imaginary. The lowest came out at 8i cm⁻¹ at q = (0, 0, 1/4).", "The remaining notes are on the crystal's structure and ground state.", "The crystal lies 17 meV per atom above another structure of this formula, one built by analogy with a form of W₂P₂O₁₁, in space group Pnma too but with its atoms arranged differently."]}, "run_times": {"this_property": ["Drawing of randomly displaced supercells: 5 s on 4 vCPUs (Intel Xeon).", "r²SCAN single point, 40 runs: from 10 s (180 atoms, 1 k-point) to 56 s (300 atoms, 2 k-points) on 16 vCPUs, summing to 20 min.", "r²SCAN DFPT permittivity and Born charges with their ground state (60 atoms, 12 k-points, further k-points of its own for the field's response): 41 s on 16 vCPUs (AMD EPYC).", "phono3py, harmonic phonons, after a fit of force constants to given forces (60 atoms, 63 q-points): 6.6 min on 16 vCPUs (AMD EPYC).", "phono3py, phonon Boltzmann transport by relaxation times with three-phonon scattering, after a fit of force constants to given forces (60 atoms, 63 q-points): 13 min on 16 vCPUs (AMD EPYC).", "Together these used 11 vCPU-hours."]}}